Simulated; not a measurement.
{"formula": "CaMgSiO4", "space_group": "Pnma", "property": "the elastic constants, and the bulk, shear and Young's moduli", "method": {"name": "small strains, starting from the crystal as relaxed in vdW-DF2", "program": "VASP 6.6.1", "run_in": "vdW-DF2", "as_run": ["VASP strained the relaxed crystal, in vdW-DF2."], "in_general": "The cell is strained slightly along each independent direction, its atoms are relaxed, and the elastic constants are read from the stresses, in the ground state's own method and magnetic order. The moduli are Hill's means for a dense polycrystal at 0 K. They say how a perfect crystal gives at first, and nothing of when it yields or breaks. Our DFT code, VASP or ABINIT gives the forces and stresses, and our own scripts fit the constants to them. Outside our DFT code they also relax the atoms, and they correct VASP's stress for its cutoff."}, "notes": ["VASP strained the relaxed crystal, in vdW-DF2."], "values": {"bulk_modulus_in_GPa": 99, "shear_modulus_in_GPa": 55, "Young's_modulus_in_GPa": 138}, "structure": {"cell": {"a": 11.268, "b": 6.471, "c": 4.911}, "sites": [["Ca", "4c", 0.2222, 0.25, 0.4781], ["Mg", "4a", 0, 0, 0], ["Si", "4c", 0.4178, 0.25, 0.9111], ["O", "4c", 0.0503, 0.25, 0.7482], ["O", "4c", 0.4219, 0.25, 0.2447], ["O", "8d", 0.1476, 0.5449, 0.2714]], "relaxed_in": "vdW-DF2", "starting_structure": "a measured one from the Crystallography Open Database"}, "notes_on_the_results": {"notes": ["Elastic constants in GPa (atoms relaxed under strains of about 1%, x along a and y in the plane of a and b): C₁₁ = 142, C₁₂ = 69.9, C₁₃ = 53.8, C₂₂ = 175, C₂₃ = 61.9, C₃₃ = 211, C₄₄ = 56.0, C₅₅ = 57.8, C₆₆ = 49.1.", "A polycrystal, by Hill's mean: bulk modulus 98.9 GPa, shear modulus 54.6 GPa, Young's modulus 138 GPa, Poisson's ratio 0.27."]}, "run_times": {"this_calculation": ["The learned potential PET-OMat, finite-difference Hessian to precondition DFT's relaxation, 7 runs (28 atoms): 10 to 13 s each on 4 vCPUs (Intel Xeon), summing to 81 s.", "VASP, vdW-DF2 relaxation in a fixed cell for the elastic constants, 7 runs (28 atoms, 60 k-points): from 2.9 min (2 steps) to 9.6 min (3 steps) on 32 vCPUs, summing to 52 min.", "Together these used 28 vCPU-hours."]}}